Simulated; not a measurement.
{"formula": "CaGeSeO6", "space_group": "P-31c", "property": "elastic stiffness", "method": {"name": "r²SCAN, from the stresses under strains of about 1% with the atoms relaxed, at 0 K", "program": "dft", "known_error": "In our tests of r²SCAN on semiconductors and insulators without moments, the bulk modulus was typically 6% from the measured one (167 crystals), and the shear modulus 4%, mostly too high (57)."}, "notes": ["The constants are the independent ones, in Voigt's notation, with x along a and y in the plane of a and b.", "The first three moduli are a polycrystal's, as Hill's means of Reuss's and Voigt's bounds, and they give the sound speeds and the Debye temperature. The hydrostatic bulk modulus is a single crystal's, in the limit of zero pressure. The minimum conductivity is Cahill's estimate of what vibrations alone would carry in the same solid fully disordered, at high temperature, and isn't the crystal's.", "An elastically stable crystal can still have unstable vibrations.", "The remaining notes are on the crystal's structure and ground state.", "The gap in r²SCAN is typically 20 to 30% too narrow, by our tests."], "values": {"bulk_modulus_GPa": 128, "shear_modulus_GPa": 69.1, "young_modulus_GPa": 176, "poisson_ratio": 0.27, "elastically_stable": true, "elastic_constants_GPa": {"C11": 309, "C12": 123, "C13": 59.4, "C33": 152, "C44": 53.0, "C15": 21.4}, "density_g_per_cm3": 4.58, "hydrostatic_bulk_modulus_GPa": 118, "bulk_modulus_bounds_GPa": [118, 139], "shear_modulus_bounds_GPa": [63.0, 75.1], "universal_anisotropy_index": 1.1, "bulk_over_shear_modulus": 1.86, "young_moduli_along_x_y_z_GPa": [235, 235, 135], "linear_compressibilities_along_x_y_z_per_TPa": [1.58, 1.58, 5.35], "longitudinal_sound_speed_km_per_s": 6.94, "transverse_sound_speed_km_per_s": 3.88, "mean_sound_speed_km_per_s": 4.32, "debye_temperature_K": 569, "minimum_lattice_thermal_conductivity_W_per_m_K": 1.6}, "structure": {"cell": {"a": 4.873, "c": 10.151}, "sites": [["Ca", "2b", 0, 0, 0], ["Ge", "2c", "1/3", "2/3", 0.25], ["Se", "2d", "2/3", "1/3", 0.25], ["O", "12i", 0.0133, 0.3826, 0.6485]], "relaxed_in": "r²SCAN", "starting_structure": "a calculated one from the Alexandria database"}, "ground_state": {"method": "r²SCAN", "program": "dft", "energy_above_hull_meV_per_atom": 83, "magnetic_order": "none"}, "run_times": {"this_property": ["r²SCAN relaxation in a fixed cell for the elastic constants, 5 runs (18 atoms, 108 k-points): from 8 s (1 step) to 23 s (4 steps) on 16 vCPUs (Intel Xeon), summing to 86 s."]}}